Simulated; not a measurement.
{"formula": "CeAcTaN4", "space_group": "Cmcm", "property": "spin–orbit splittings at the band edges", "method": {"name": "r²SCAN with spin–orbit coupling", "program": "dft", "known_error": "In our tests on 11 semiconductors with no atom heavier than tellurium, r²SCAN's split-off energies were typically 5% under the measured ones (in Carrier and Wei, arXiv:cond-mat/0403409), while its gaps are usually too narrow, and its spin splittings have had only one test against measurement (Sakano et al., arXiv:1205.3005)."}, "notes": ["The bands, and so the gap, were made self-consistent with spin–orbit coupling, with no atom moved.", "The crystal has an inversion, which with time reversal keeps every level twofold, so no band's spins are split.", "Coordinates of k are in the reciprocal axes of the conventional cell.", "The remaining notes are on the crystal's structure and ground state.", "With spin–orbit coupling a gap in r²SCAN is usually too narrow, so it needn't be nearer the real one than the gap without."], "values": {"r²SCAN_gap_without_the_coupling_eV": 0.59, "r²SCAN_gap_with_the_coupling_eV": 0.48, "valence_top_at": "zone-boundary point k = (0, 1, 0)", "conduction_bottom_at": "zone-boundary point k = (0, 1, 0)", "valence_spin_splitting_meV": 0, "valence_spin_splitting_coefficient_α_eV_Å": 0, "conduction_spin_splitting_meV": 0, "conduction_spin_splitting_coefficient_α_eV_Å": 0}, "structure": {"cell": {"a": 5.717, "b": 12.938, "c": 5.777}, "sites": [["Ce", "4c", 0, 0.1024, 0.25], ["Ac", "4c", 0, 0.392, 0.25], ["Ta", "4c", 0, 0.7355, 0.25], ["N", "4c", 0, 0.5868, 0.25], ["N", "4c", 0, 0.9415, 0.25], ["N", "8d", 0.25, 0.25, 0]], "relaxed_in": "r²SCAN", "starting_structure": "a calculated one from the Alexandria database"}, "ground_state": {"method": "r²SCAN", "program": "dft", "energy_above_hull_meV_per_atom": 53, "magnetic_order": "none"}, "notes_on_the_results": {"notes": ["Without the coupling, the valence edge at the zone-boundary point k = (0, 1, 0) has three levels within 131 meV. With it, the second pair of levels there lies 193 meV lower than the first, and the third 301 meV lower. The closest fit to one threefold level has a split-off energy of 178 meV. That doesn't count as a value, since the fit misses one of the levels by 50 meV.", "Without the coupling, the conduction edge isn't a threefold level that lies clear of the other bands, so it gets no split-off energy.", "The remaining notes are on the crystal's structure and ground state.", "At its size, the gap in r²SCAN is typically 20 to 40% too narrow, by our tests, and can be under half the real one."]}, "run_times": {"this_property": ["r²SCAN+SOC single point with band energies (14 atoms, 96 k-points, with a search for the band edges over many further k-points): 6.4 min on 16 vCPUs (Intel Xeon)."]}}